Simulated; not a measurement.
{"formula": "Mg3Pd2PtZn3", "space_group": "P-62m", "property": "relaxed structure and formation energy", "method": {"name": "r²SCAN", "program": "dft", "known_error": "On alloys and other crystals with few anions or none in our tests, it missed measured formation enthalpies by 0.05 eV per atom and volumes by 1.5% on average. Its competing phases and elements may have used any of our builds. Put on one zero, their energies agreed within 0.13 meV per atom in nine of ten, but about one magnetic run in fifty ended in another state."}, "notes": ["A learned potential took the relaxation's first steps, and DFT finished it. No distortion of lower symmetry was looked for, except any that an order of spins or orbitals brings, so the crystal may be unstable against one.", "The values with spin–orbit coupling rest on a further run, with no atom moved. All the others leave it out.", "The hull is built from a list of measured and predicted phases of these elements, in the same method. Most of those were relaxed by a learned potential and then loosely by DFT, which in a few left the potential's cell as it was.", "In our tests the cohesive energies of 22 transition metals missed by 0.4 eV per atom on average, and a compound carries its elements' errors in proportion.", "The states at the Fermi level are averaged over about 0.1 eV.", "Our list of phases has no other structure of this formula, so none was compared."], "structure": {"cell": {"a": 7.511, "c": 2.863}, "sites": [["Mg", "3f", 0.2963, 0, 0], ["Pd", "2c", "1/3", "2/3", 0], ["Pt", "1b", 0, 0, 0.5], ["Zn", "3g", 0.628, 0, 0.5]], "relaxed_in": "r²SCAN", "before_relaxation": {"source": "a calculated one from the Alexandria database", "space_group": "P-62m", "cell": {"a": 7.581, "c": 2.902}, "sites": [["Mg", "3f", 0.2958, 0, 0], ["Pd", "2c", "1/3", "2/3", 0], ["Pt", "1b", 0, 0, 0.5], ["Zn", "3g", 0.6286, 0, 0.5]]}}, "values": {"formation_energy_eV_per_atom": -0.497, "energy_above_hull_meV_per_atom": 101, "cohesive_energy_eV_per_atom": 3.1, "band_gap_eV": 0.0, "states_at_fermi_level_per_eV_per_atom": 0.35, "unenhanced_sommerfeld_coefficient_mJ_per_K2_per_mol_of_atoms": 0.82, "density_g_per_cm3": 8.04, "volume_Å3_per_atom": 15.54, "magnetic_order": "none", "formation_energy_with_spin_orbit_eV_per_atom": -0.489, "band_gap_with_spin_orbit_eV": 0.0, "states_at_fermi_level_with_spin_orbit_per_eV_per_atom": 0.35, "dimensions_of_bonding": 3, "is_polar": false, "nearest_neighbours_Å": {"Mg–Pd": 2.65, "Mg–Pt": 2.65, "Pd–Zn": 2.77}, "neighbours": {"Mg": "2 Pt at 2.65 Å, 2 Pd at 2.65 Å, 2 Mg at 2.86 Å and 6 Zn (2 at 2.87 and 4 at 2.93 Å) [anticuboctahedron]", "Pd": "3 Mg at 2.65 Å, 6 Zn at 2.77 Å and 2 Pd at 2.86 Å", "Pt": "6 Mg at 2.65 Å, 3 Zn at 2.79 Å and 2 Pt at 2.86 Å", "Zn": "4 Pd at 2.77 Å, 1 Pt at 2.79 Å, 2 Zn at 2.86 Å and 6 Mg (2 at 2.87 and 4 at 2.93 Å)"}, "lowest_mixture_of_other_formulas": [{"formula": "Mg2PtZn3", "space_group": "R-3m", "share_of_atoms": 0.5, "formation_energy_eV_per_atom": -0.485, "structure_is_from": "Alexandria"}, {"formula": "MgPd2Zn", "space_group": "P4/mmm", "share_of_atoms": 0.333, "formation_energy_eV_per_atom": -0.67, "structure_is_from": "OQMD"}, {"formula": "Mg2PdPt", "space_group": "I4/mmm", "share_of_atoms": 0.111, "formation_energy_eV_per_atom": -0.829, "structure_is_from": "OQMD"}, {"formula": "MgPd", "space_group": "Pm-3m", "share_of_atoms": 0.056, "formation_energy_eV_per_atom": -0.717, "structure_is_from": "the Materials Project"}], "energy_above_that_mixture_meV_per_atom": 101}, "notes_on_the_results": {"notes": ["The formation energy is relative to hcp Mg, fcc Pd (ferromagnetic in r²SCAN, unlike the real metal; the moments lower that metal by about 10 meV per Pd atom), fcc Pt and hcp Zn.", "No lower state came from starting with parallel or opposed spins."]}, "run_times": {"relaxation_and_ground_state": ["The learned potential PET-MAD, first guess at the structure, which DFT may not use (9 atoms): 11 s on 4 vCPUs (AMD EPYC).", "r²SCAN single point, 10 runs: from 20 s (9 atoms, 300 k-points, light settings) to 62 s (18 atoms, 150 k-points, spin-polarised, light settings) on 4 vCPUs (Intel Xeon), summing to 6.0 min.", "r²SCAN single point (18 atoms, 216 k-points, spin-polarised, light settings): 21 s on 16 vCPUs (AMD EPYC).", "r²SCAN relaxation (9 atoms, 325 k-points, 6 steps): 27 s on 4 vCPUs (Intel Xeon).", "r²SCAN single point with band energies (9 atoms, 378 k-points, bands at 164 k-points): 10 s on 16 vCPUs (AMD EPYC).", "r²SCAN single point with density of states (9 atoms, 160 k-points, 1,280-point k-mesh for the density of states): 11 s on 4 vCPUs (AMD EPYC).", "r²SCAN+SOC single point with density of states (9 atoms, 160 k-points, 1,280-point k-mesh for the density of states): 24 s on 16 vCPUs (AMD EPYC).", "Together these used 42 vCPU-minutes."]}}